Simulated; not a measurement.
{"title": "Co-reactant's ligand exchange, on hydroxylated α-Al₂O₃(0001), with 15.3 bridging OH per nm²: first SiH₂(NEt₂)₂ binds at O–H and loses NEt₂ as HNEt₂; and in this step H₂O replaces the grafted group's NEt₂ with OH, releasing HNEt₂", "sort": "co-reactant's ligand exchange", "process": "Steps of this sort occur in a co-reactant's half-cycle of atomic layer deposition. These molecules and this surface are one of many combinations that were calculated for comparison, and need not be a working process.", "equation": "O–SiH₂(NEt₂)* + H₂O → O–SiH₂(OH)* + HNEt₂", "notation": "A star marks what is bound to the surface. The atoms before a grafted atom count the surface's hydrogens that its ligands have taken, and it may be bonded to more. NEt₂ is diethylamido.", "surface": "hydroxylated α-Al₂O₃(0001), with 15.3 bridging OH per nm², carrying the product of O–H* + SiH₂(NEt₂)₂ → O–SiH₂(NEt₂)* + HNEt₂. Its Si atom is bonded to one O of the face's own", "molecules": ["SiH₂(NEt₂)₂, bis(diethylamino)silane (BDEAS)", "H₂O, water", "HNEt₂, diethylamine"], "series": [{"series": "on several surfaces: first SiH₂(NEt₂)₂ binds at X–H and loses NEt₂ as HNEt₂; and in this step H₂O replaces the grafted group's NEt₂ with OH, releasing HNEt₂", "what_changes": "the surface", "here": "hydroxylated α-Al₂O₃(0001), with 15.3 bridging OH per nm²"}, {"series": "on hydroxylated α-Al₂O₃(0001), with 15.3 bridging OH per nm²: first SiH₂L₂ binds at O–H and loses L as HL; and in this step H₂O replaces the grafted group's L with OH, releasing HL", "what_changes": "the ligand L", "here": "NEt₂"}], "method": {"slab": "The slab was cut from the bulk crystal, with 4 Al–O₃–Al layers, of which the lowest is held. Each outer Al was replaced by three H. Its back is bare and relaxed. The cell has r²SCAN+rVV10's own lattice constants. For this record DFT relaxed all but the 35 held atoms of the slab's 171 (Al₄₉SiC₄H₃₂NO₈₄), in a periodic cell of 12.58 by 12.58 Å at 120° (1.37 nm²) that is 25 Å high. Any DFT that went into making the slab beforehand, as for its lattice constants, was done in our DFT code, another plane-wave PAW code.", "dft": "Plane-wave PAW DFT in VASP 6.6.1, with a cutoff of 500 eV, the Γ point alone, Gaussian smearing of 0.01 eV and a dipole correction. Each gas is one molecule in a box, at the same cutoff. The PAW datasets are VASP's Al, C_GW_new, H_GW, N_GW_new, O_GW_new and Si, whose projectors are applied in real space on slabs. Structures were converged on r²SCAN+rVV10's own forces, to 0.03 eV/Å unless a doubt says otherwise, by our optimiser, in which a learned potential only chooses the next point. Each energy is then a single point from a fresh start, with its total moment held at a whole number. Where a closed shell on a slab had orbitals that polarise easily, or a narrow gap, a start with opposed moments was tried too, and a triplet if that won, if the gap was narrow or, in r²SCAN+rVV10, if one atom had filled and empty levels close together. A molecule with a small gap was tried at other total moments. Other methods began from r²SCAN+rVV10's moments, and on a slab kept an open shell's total. The lowest state is given, and that search can miss a lower one. The values in HSE06-D3(BJ), rev-vdW-DF2 and RPBE are such single points on r²SCAN+rVV10's structures, and not those methods' own minima or saddles. RPBE has no dispersion term, so can put a state that dispersion binds, as it does a large adsorbed molecule, far too high. Short launches in RPBE start each run, seed its spins, and print the charges of r²SCAN+rVV10's orbitals, which they then hold still. Their energies and forces, of which VASP can warn, aren't used.", "search": "Paths were searched with the potential PET-MAD (PET-MAD-S 1.6, learned from r²SCAN without spin), with D3(BJ) added. From 3 choices of reacting atoms it relaxed 196 poses with the bonds half made, tried to climb from 13 of them to saddles, and drove the bonds from 20 other starts, and found 23 paths, repeats included. The choices were of these sorts: at the grafted Si, with the molecule's hydrogen going straight to the NEt₂; at the grafted Si, with the molecule's proton passed on by an OH bonded to two Al. A second learned potential made 124 further searches for saddles and relaxed 200 poses of the adsorbed gas. The path that is given began as the second potential's proposal. 7 of the lowest paths were then tried in DFT. The record gives one that runs downhill from the gas if there is one, and otherwise the lowest, preferring those without side reactions. Each saddle has a negative curvature in DFT, and was followed down on both sides. A lower path, or another reaction altogether, may exist. Any barrier between the gas and the path's start wasn't searched for in DFT.", "zero_point_terms": "They are harmonic, from the vibrations of 14 atoms at and around the reacting bonds, with all the others held. Each is for r²SCAN+rVV10's own states, and needn't suit a method whose value is between others. None is given for a value whose free molecule isn't wholly among those atoms. DFT's are from central differences of 0.03 Å, which soften the turning of an X–H, so that a free H₂'s or HF's reads up to about 200i cm⁻¹. "}, "known_errors": ["This sort of step missed our check against measurements. Against 4 measured apparent activation energies, of silanes with silica's OH and of water with Al–CH₃, with zero-point terms added, r²SCAN+rVV10 was off by 0.27 eV on average (31% of their mean size), and too low in 2. On the same structures the error was 0.26 eV (30%) in HSE06-D3(BJ), 0.28 eV (33%) in rev-vdW-DF2, 0.48 eV (56%) in RPBE. Of 5 differences over 0.3 eV between those cases, r²SCAN+rVV10 had the right sign in 3, and was off by 0.45 eV (55%) on average. One reference was measured in supercritical CO₂, and one is our slope through two measured rates. No barrier of a metal precursor, or on a nitride, was checked. As a rough test of energies, one molecule's ligand exchanges in r²SCAN+rVV10 released this share of a whole cycle's measured heat, which includes the film's condensation: 72% for Al₂O₃. These checks, and any counts of repeated searches, are from calculations in our DFT code, another code. On our DFT code's structures for 81 cases, VASP's barriers and energies differed from that code's by a mean 0.016 eV in r²SCAN+rVV10 (1.4% of their mean size), by 0.009 eV or less in HSE06-D3(BJ) and RPBE (under 1%), and by 0.031 eV in rev-vdW-DF2 (3%). In the 38 quickest of 64 cases that were repeated whole, r²SCAN+rVV10's values differed by a median 0.013 eV (1%). But three of those searches ended with another path or site, and had values up to fourfold, or 1.5 eV, apart.", "In 97 random steps of this kind, searched with one potential, a second search with twice the tries found a path more than 0.1 eV lower, or one with no barrier, in 16, where barriers averaged 0.9 eV. Three slower ones hadn't ended, and neither search can find a mechanism that wasn't among its routes.", "In our DFT code, a finer k-mesh moved barriers and reaction energies by under 0.01 eV on average (under 1%), and by 0.17 eV at most.", "Energies are electronic ones, extrapolated to no smearing, with no zero-point, thermal or entropy terms and no spin–orbit coupling. They hold for this slab and coverage, and the slab's size wasn't varied for this case."], "doubts": ["Some of these results are doubtful; see the notes after them."], "reacting_bonds": {"site_and_mechanism": "at the grafted Si, with the molecule's hydrogen going straight to the NEt₂", "bonds_to_form": ["H173–N159", "Si154–O172"], "bonds_to_break": ["O172–H173"], "bonds_free_to_break_or_stay": ["Si154–N159"]}, "outcome": "One saddle was found on the path.", "values": [{"quantity": "barrier", "definition": "The energy of the saddle less that of the adsorbed complex. The path itself starts 0.55 eV above the latter, and no barrier between those two was calculated.", "eV": {"r²SCAN+rVV10": 1.82, "HSE06-D3(BJ)": 1.86, "rev-vdW-DF2": 1.75, "RPBE": 1.73}, "agreement": "The slab's 3 methods with dispersion span 0.11 eV, or 6% of r²SCAN+rVV10's value.", "zero_point_term_to_add_eV": {"r²SCAN+rVV10": -0.05}}, {"quantity": "saddle's energy from the gas", "definition": "The energy of the saddle less that of the reactants apart. It's negative where the saddle lies below the gas's level.", "eV": {"r²SCAN+rVV10": 1.13, "HSE06-D3(BJ)": 1.22, "rev-vdW-DF2": 1.11, "RPBE": 1.52}, "agreement": "The slab's 3 methods with dispersion agree on the sign, and span 0.11 eV, or 10% of r²SCAN+rVV10's value. RPBE, without dispersion, has the same sign as r²SCAN+rVV10.", "zero_point_term_to_add_eV": {"r²SCAN+rVV10": 0.04}}, {"quantity": "reverse barrier", "definition": "The energy of the saddle less that of the path's end.", "eV": {"r²SCAN+rVV10": 2.12, "HSE06-D3(BJ)": 2.12, "rev-vdW-DF2": 1.96, "RPBE": 2.01}, "agreement": "The slab's 3 methods with dispersion span 0.16 eV, or 8% of r²SCAN+rVV10's value.", "zero_point_term_to_add_eV": {"r²SCAN+rVV10": -0.1}}, {"quantity": "adsorption energy", "definition": "The energy of the adsorbed complex less that of the reactants apart. It's negative where the gas binds, before it reacts. Only places near the reacting sites were searched.", "eV": {"r²SCAN+rVV10": -0.7, "HSE06-D3(BJ)": -0.64, "rev-vdW-DF2": -0.64, "RPBE": -0.21}, "agreement": "The slab's 3 methods with dispersion agree on the sign, and span 0.06 eV, or 9% of r²SCAN+rVV10's value. RPBE, without dispersion, has the same sign as r²SCAN+rVV10.", "zero_point_term_to_add_eV": {"r²SCAN+rVV10": 0.09}}, {"quantity": "reaction energy", "definition": "The energy of the products apart less that of the reactants apart. It's negative where the step releases energy. The surface after was relaxed from this path's end, and may not be in its lowest form.", "eV": {"r²SCAN+rVV10": -0.36, "HSE06-D3(BJ)": -0.26, "rev-vdW-DF2": -0.29, "RPBE": -0.85}, "agreement": "The slab's 3 methods with dispersion agree on the sign, and span 0.10 eV, or 28% of r²SCAN+rVV10's value. RPBE, without dispersion, has the same sign as r²SCAN+rVV10."}, {"quantity": "reaction energy to the lowest product found", "definition": "The same equation's energy, to the lowest product of a separate search over sites and conformers, which a learned potential proposed and DFT relaxed. No path to that product was calculated. This case's series take this value. Its route or site, before it relaxed: at the grafted Si, with the molecule's hydrogen going straight to the NEt₂. In it Si154 is bonded to H155, H156, O114 and O172; O172 is bonded to H174 and Si154.", "eV": {"r²SCAN+rVV10": -0.42, "HSE06-D3(BJ)": -0.33, "rev-vdW-DF2": -0.35, "RPBE": -0.93}, "agreement": "The slab's 3 methods with dispersion agree on the sign, and span 0.09 eV, or 21% of r²SCAN+rVV10's value. RPBE, without dispersion, has the same sign as r²SCAN+rVV10."}, {"quantity": "reaction energy before anything leaves", "definition": "The energy of the path's end less that of the reactants apart.", "eV": {"r²SCAN+rVV10": -0.99, "HSE06-D3(BJ)": -0.9, "rev-vdW-DF2": -0.85, "RPBE": -0.49}, "agreement": "The slab's 3 methods with dispersion agree on the sign, and span 0.14 eV, or 14% of r²SCAN+rVV10's value. RPBE, without dispersion, has the same sign as r²SCAN+rVV10.", "zero_point_term_to_add_eV": {"r²SCAN+rVV10": 0.14}}, {"quantity": "desorption energy of what leaves", "definition": "The energy of the products apart less that of the path's end. It includes the surface's relaxation afterwards, and no barrier to it was searched for.", "eV": {"r²SCAN+rVV10": 0.64, "HSE06-D3(BJ)": 0.64, "rev-vdW-DF2": 0.56, "RPBE": -0.36}, "agreement": "The slab's 3 methods with dispersion agree on the sign, and span 0.08 eV, or 12% of r²SCAN+rVV10's value. RPBE, without dispersion, has the opposite sign to r²SCAN+rVV10."}], "rate_constants": {"about": "log₁₀ of rates in s⁻¹ over one saddle at one site, by harmonic transition-state theory. Each takes its method's energies, and r²SCAN+rVV10's quantum vibrations of the atoms that the zero-point terms cover, with those under 50 cm⁻¹ raised to that. The spread is that of the methods with dispersion. It isn't the whole error, since tunnelling, other paths, anharmonic motion and the other atoms' entropy are left out. None is given where a barrier is too low for the theory, or from a molecule that the method binds by under 3kT. They haven't been checked against measurements, and aren't rates of growth or etching.", "tables": [{"of": "From the gas over the saddle. It's for a free site and an ideal gas at 1 Torr, and holds while adsorbed molecules mostly desorb again. None is given where they would mostly fill the site.", "rates": [{"celsius": 100, "log10_per_second": {"r²SCAN+rVV10": -13.5, "HSE06-D3(BJ)": -14.7, "rev-vdW-DF2": -13.2, "RPBE": -18.8}, "spread_in_decades": 1.5}, {"celsius": 200, "log10_per_second": {"r²SCAN+rVV10": -10.2, "HSE06-D3(BJ)": -11.2, "rev-vdW-DF2": -10.0, "RPBE": -14.4}, "spread_in_decades": 1.2}, {"celsius": 300, "log10_per_second": {"r²SCAN+rVV10": -8.1, "HSE06-D3(BJ)": -8.9, "rev-vdW-DF2": -7.9, "RPBE": -11.5}, "spread_in_decades": 1.0}, {"celsius": 400, "log10_per_second": {"r²SCAN+rVV10": -6.5, "HSE06-D3(BJ)": -7.2, "rev-vdW-DF2": -6.4, "RPBE": -9.5}, "spread_in_decades": 0.8}]}, {"of": "From the adsorbed complex over the saddle. The molecule can desorb instead, so this doesn't rank gases by how readily they react.", "rates": [{"celsius": 100, "log10_per_second": {"r²SCAN+rVV10": -11.8, "HSE06-D3(BJ)": -12.3, "rev-vdW-DF2": -10.8, "RPBE": -10.5}, "spread_in_decades": 1.5}, {"celsius": 200, "log10_per_second": {"r²SCAN+rVV10": -6.8, "HSE06-D3(BJ)": -7.2, "rev-vdW-DF2": -6.0, "RPBE": null}, "spread_in_decades": 1.2}, {"celsius": 300, "log10_per_second": {"r²SCAN+rVV10": -3.5, "HSE06-D3(BJ)": -3.8, "rev-vdW-DF2": -2.8, "RPBE": null}, "spread_in_decades": 1.0}, {"celsius": 400, "log10_per_second": {"r²SCAN+rVV10": -1.2, "HSE06-D3(BJ)": -1.5, "rev-vdW-DF2": -0.6, "RPBE": null}, "spread_in_decades": 0.9}]}, {"of": "Backwards from the path's end over the saddle. The molecule can desorb instead, so this doesn't rank gases by how readily they react.", "rates": [{"celsius": 100, "log10_per_second": {"r²SCAN+rVV10": -14.8, "HSE06-D3(BJ)": -14.8, "rev-vdW-DF2": -12.6, "RPBE": null}, "spread_in_decades": 2.2}, {"celsius": 200, "log10_per_second": {"r²SCAN+rVV10": -8.9, "HSE06-D3(BJ)": -8.9, "rev-vdW-DF2": -7.2, "RPBE": null}, "spread_in_decades": 1.7}, {"celsius": 300, "log10_per_second": {"r²SCAN+rVV10": -5.1, "HSE06-D3(BJ)": -5.1, "rev-vdW-DF2": -3.7, "RPBE": null}, "spread_in_decades": 1.4}, {"celsius": 400, "log10_per_second": {"r²SCAN+rVV10": -2.4, "HSE06-D3(BJ)": -2.4, "rev-vdW-DF2": -1.2, "RPBE": null}, "spread_in_decades": 1.2}]}]}, "notes": ["HSE06-D3(BJ)'s exact exchange is on VASP's coarser grid (PRECFOCK = Fast). "], "states": {"about": "All of these are r²SCAN+rVV10's, unless a key names another method. An atom's number is its place in the cell, and a bonded neighbour is any atom within about 1.3 times the sum of the covalent radii, which at a saddle can be a mere contact. Energies count from the surface before the step, with any arriving gas far away. An imaginary wavenumber is from DFT's curvature along a direction that the optimiser's model gave, so its size is roughly a lower limit. Stiff vibrations are the harmonic ones above 1300 cm⁻¹, of the atoms around the reacting bonds alone. A slab's gap and edges are those of the whole thin slab at its k-points, surface states and underside included, so they aren't the material's own. Where a molecule has no bound empty level, its LUMO is a state of its box. The dipole is the whole cell's, and is positive where its positive end is on top. Bader's charges are from VASP's smooth valence density, in basins that critic2 found, and in tests lay up to 0.23 e from those of our DFT code (about 6% of Si's, and 10% of H's). ", "in_order": [{"state": "the surface before the step", "is": "a minimum", "lengths_Å": {"Si154–N159": 1.74}, "bonded_neighbours_Å": {"Si154": "H155 1.49, H156 1.49, O114 1.63, N159 1.74", "N159": "C158 1.47, C160 1.47, Si154 1.74"}, "bader_charges_e": {"Si154": 2.91, "N159": -1.53}, "gap_eV": {"r²SCAN+rVV10": 4.63, "HSE06-D3(BJ)": 5.22}, "band_edges_from_the_vacuum_eV": {"r²SCAN+rVV10": {"highest_filled": -5.29, "lowest_empty": -0.65}, "HSE06-D3(BJ)": {"highest_filled": -5.94, "lowest_empty": -0.72}}, "dipole_e_Å": 0.8}, {"state": "the arriving gas", "is": "a molecule of H₂O", "lengths_Å": {"O172–H173": 0.96}, "stiff_vibrations_per_cm": [1629, 3778, 3882], "bonded_neighbours_Å": {"O172": "H173 0.96, H174 0.96", "H173": "O172 0.96"}, "bader_charges_e": {"O172": -1.25, "H173": 0.62}, "homo_lumo_gap_eV": {"r²SCAN+rVV10": 7.19, "HSE06-D3(BJ)": 7.95}}, {"state": "the adsorbed complex", "is": "a minimum off the path, the lowest that was found with the gas whole, which may lie at another site", "energy_eV": -0.7, "lengths_Å": {"O172–H173": 0.96, "H174–O132": 1.66, "O172–H144": 1.93}, "bonded_neighbours_Å": {"O132": "H147 0.98, Al106 1.83, Al104 1.96", "H144": "O125 0.97", "O172": "H173 0.96, H174 1.00", "H173": "O172 0.96", "H174": "O172 1.00"}, "bader_charges_e": {"O132": -1.51, "H144": 0.67, "O172": -1.3, "H173": 0.62, "H174": 0.66, "sum over the atoms from the gas": -0.02}, "gap_eV": {"r²SCAN+rVV10": 4.53, "HSE06-D3(BJ)": 5.12}, "dipole_e_Å": 0.8}, {"state": "the path's start", "is": "a minimum", "energy_eV": -0.14, "lengths_Å": {"H173–N159": 2.17, "Si154–O172": 3.55, "O172–H173": 0.97, "Si154–N159": 1.73}}, {"state": "the saddle", "is": "a saddle", "energy_eV": 1.13, "lengths_Å": {"H173–N159": 1.15, "Si154–O172": 2.12, "O172–H173": 1.39, "Si154–N159": 1.9}, "angles_deg": {"O172–H173–N159": 140, "Si154–N159–H173": 79, "H173–O172–Si154": 67, "N159–Si154–O172": 73}, "imaginary_wavenumber_per_cm": 494, "bonded_neighbours_Å": {"Si154": "H155 1.47, H156 1.47, O114 1.69, O172 2.12, N159 1.90", "N159": "H173 1.15, C160 1.49, C158 1.50, Si154 1.90", "O172": "H174 0.96, Si154 2.12", "H173": "N159 1.15"}, "bader_charges_e": {"Si154": 2.89, "N159": -1.41, "O172": -1.33, "H173": 0.55}, "gap_eV": {"r²SCAN+rVV10": 5.0, "HSE06-D3(BJ)": 5.69}, "dipole_e_Å": 0.66}, {"state": "the path's end", "is": "a minimum", "energy_eV": -0.99, "lengths_Å": {"H173–N159": 1.02, "Si154–O172": 1.64, "O172–H173": 4.09, "Si154–N159": 3.44}, "bonded_neighbours_Å": {"Si154": "H155 1.48, H156 1.49, O114 1.63, O172 1.64", "N159": "H173 1.02, C160 1.46, C158 1.46", "O172": "H174 0.99, Si154 1.64", "H173": "N159 1.02"}, "bader_charges_e": {"Si154": 2.94, "N159": -1.15, "O172": -1.51, "H173": 0.41}, "gap_eV": {"r²SCAN+rVV10": 5.04, "HSE06-D3(BJ)": 5.65}, "dipole_e_Å": 0.71}, {"state": "the surface after the step", "is": "a minimum", "lengths_Å": {"Si154–O172": 1.65}, "stiff_vibrations_per_cm": [2185, 2202, 3305], "bonded_neighbours_Å": {"Si154": "H155 1.48, H156 1.48, O114 1.63, O172 1.65", "O172": "H174 0.99, Si154 1.65"}, "bader_charges_e": {"Si154": 2.94, "O172": -1.49}, "gap_eV": {"r²SCAN+rVV10": 5.24, "HSE06-D3(BJ)": 5.93}, "band_edges_from_the_vacuum_eV": {"r²SCAN+rVV10": {"highest_filled": -6.06, "lowest_empty": -0.82}, "HSE06-D3(BJ)": {"highest_filled": -6.82, "lowest_empty": -0.9}}, "dipole_e_Å": 0.47}, {"state": "the leaving gas", "is": "a molecule of C₄H₁₁N", "lengths_Å": {"H173–N159": 1.02}, "bonded_neighbours_Å": {"N159": "H173 1.02, C160 1.46, C158 1.46", "H173": "N159 1.02"}, "bader_charges_e": {"N159": -1.16, "H173": 0.4}, "homo_lumo_gap_eV": {"r²SCAN+rVV10": 5.1, "HSE06-D3(BJ)": 5.56}}]}, "structures": {"about": "Positions in Å of the reacting groups and the atoms that hold them, with the vacuum along +z. The slab is periodic in its plane, so two bonded atoms may be printed a cell apart. The minima and saddles are r²SCAN+rVV10's.", "the path's start": "O114 1.60 6.67 12.71; Si154 1.57 6.76 14.35; H155 0.45 7.63 14.78; H156 2.84 7.32 14.86; C157 -0.57 5.11 16.97; C158 -0.13 4.91 15.53; N159 1.26 5.32 15.26; C160 2.23 4.27 15.61; C161 3.67 4.74 15.77; H162 -0.59 6.18 17.22; H163 0.10 4.62 17.68; H164 -1.58 4.71 17.11; H165 -0.22 3.84 15.26; H166 -0.80 5.45 14.85; H167 1.90 3.82 16.56; H168 2.20 3.47 14.85; H169 4.06 5.15 14.84; H170 3.75 5.49 16.56; H171 4.29 3.89 16.06; O172 1.91 6.92 17.88; H173 1.70 6.49 17.04; H174 2.49 7.65 17.63", "the saddle": "O114 1.61 6.66 12.77; Si154 1.61 6.94 14.44; H155 0.31 7.62 14.57; H156 3.02 7.33 14.63; C157 -0.64 4.91 16.92; C158 -0.14 4.87 15.49; N159 1.29 5.32 15.39; C160 2.24 4.18 15.48; C161 3.66 4.61 15.76; H162 -0.61 5.94 17.30; H163 -0.04 4.28 17.58; H164 -1.67 4.55 16.96; H165 -0.18 3.84 15.10; H166 -0.76 5.49 14.83; H167 1.88 3.54 16.30; H168 2.19 3.60 14.56; H169 4.07 5.18 14.92; H170 3.73 5.21 16.67; H171 4.28 3.72 15.90; O172 1.59 7.42 16.50; H173 1.46 6.06 16.26; H174 2.45 7.67 16.83", "the path's end": "O114 1.61 6.72 12.70; Si154 1.51 6.79 14.33; H155 0.26 6.19 14.83; H156 2.66 6.09 14.97; C157 -0.99 3.45 17.15; C158 -0.62 3.45 15.67; N159 0.81 3.59 15.37; C160 1.62 2.43 15.72; C161 3.10 2.80 15.66; H162 -0.68 4.38 17.62; H163 -0.52 2.62 17.69; H164 -2.07 3.35 17.27; H165 -0.95 2.51 15.19; H166 -1.14 4.28 15.17; H167 1.39 2.03 16.72; H168 1.37 1.64 15.00; H169 3.30 3.36 14.74; H170 3.37 3.44 16.50; H171 3.73 1.91 15.70; O172 1.49 8.36 14.82; H173 1.17 4.41 15.85; H174 1.91 8.91 14.11"}, "notes_on_the_results": {"doubts": ["The path's start lies 0.55 eV above the adsorbed complex. No path up to it was converged, so a higher saddle may lie there. Or a much easier way may start from that complex."]}, "run_times": ["search for the lowest product with the learned potential PET-MAD and D3(BJ), 2 runs (174 to 187 atoms): 444 to 710 s each on 16 vCPUs (AMD EPYC, Intel Xeon).", "first guesses at the step's saddles with the learned potential PET-MAD and D3(BJ), 2 runs (174 to 187 atoms): 791 to 892 s each on 16 vCPUs (AMD EPYC, Intel Xeon).", "relaxations with a learned potential, and not DFT, 3 runs (158 to 174 atoms): 20 to 67 s each on one shared H100.", "checks of the proposed structures with the learned potential PET-MAD and D3(BJ), 3 runs (174 to 187 atoms): 80 to 360 s each on 8 vCPUs (AMD EPYC, Intel Xeon).", "r²SCAN+rVV10 relaxation in VASP, with the learned potential PET-MAD choosing the steps, 16 runs (154 to 174 atoms): 328 to 992 s each on 32 vCPUs (AMD EPYC, Intel Xeon).", "r²SCAN+rVV10 single point in VASP, after a rough start in RPBE, 19 runs (154 to 174 atoms): 271 to 1,368 s each on 32 vCPUs (AMD EPYC, Intel Xeon).", "r²SCAN+rVV10 relaxation of a molecule in VASP, with the learned potential PET-MAD choosing the steps, 5 runs (3 to 33 atoms): 92 to 4,027 s each on 8 vCPUs (AMD EPYC, Intel Xeon).", "r²SCAN+rVV10 single point of a molecule in VASP, after a rough start in RPBE, 4 runs (3 to 33 atoms): 86 to 244 s each on 8 vCPUs (AMD EPYC, Intel Xeon).", "search for the step's paths with the learned potential PET-MAD and D3(BJ) (174 atoms): 6,613 s on 16 vCPUs (AMD EPYC).", "searches for saddles and their ends with a learned potential, and not DFT, 3 runs (174 atoms): 17 to 331 s each on one shared H100.", "turning groups about their bonds, with no energies: 5 s on 4 vCPUs (AMD EPYC).", "r²SCAN+rVV10 search for saddles and their ends in VASP, with the learned potential PET-MAD choosing the steps (174 atoms): 8,250 s on 32 vCPUs (AMD EPYC).", "rev-vdW-DF2 single point in VASP, after a rough start in RPBE, 6 runs (158 to 174 atoms): 282 to 389 s each on 16 vCPUs (AMD EPYC, Intel Xeon).", "RPBE single point in VASP, after a rough start in RPBE, 6 runs (158 to 174 atoms): 261 to 352 s each on 16 vCPUs (AMD EPYC, Intel Xeon).", "HSE06-D3(BJ) single point in VASP, after a rough start in RPBE, 6 runs (158 to 174 atoms): 730 to 2,897 s each on 32 vCPUs (AMD EPYC, Intel Xeon).", "rev-vdW-DF2 single point of a molecule in VASP, after a rough start in RPBE, 2 runs (3 to 16 atoms): 31 to 61 s each on 8 vCPUs (AMD EPYC, Intel Xeon).", "RPBE single point of a molecule in VASP, after a rough start in RPBE, 2 runs (3 to 16 atoms): 17 to 38 s each on 8 vCPUs (AMD EPYC, Intel Xeon).", "HSE06-D3(BJ) single point of a molecule in VASP, after a rough start in RPBE, 2 runs (3 to 16 atoms): 25 to 68 s each on 8 vCPUs (AMD EPYC, Intel Xeon).", "r²SCAN+rVV10 force constants by finite differences in VASP, 5 runs (158 to 174 atoms): 5,363 to 10,726 s each on 32 vCPUs (AMD EPYC, Intel Xeon).", "r²SCAN+rVV10 force constants by finite differences in VASP, 2 runs (3 to 16 atoms): 363 to 2,018 s each on 8 vCPUs (AMD EPYC, Intel Xeon)."]}